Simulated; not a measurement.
{"formula": "CuSbF7", "space_group": "Imma", "property": "relaxed structure and formation energy", "method": {"name": "r²SCAN", "program": "dft", "known_error": "On oxides and halides in our tests, it missed measured formation enthalpies by 0.07 eV per atom and volumes by 1% on average. Its competing phases and elements may have used any of our builds. Put on one zero, their energies agreed within 0.13 meV per atom in nine of ten, but about one magnetic run in fifty ended in another state."}, "notes": ["A learned potential took the relaxation's first steps, and DFT finished it. No distortion of lower symmetry was looked for, except any that an order of spins or orbitals brings, so the crystal may be unstable against one.", "The values with spin–orbit coupling rest on a further run, with no atom moved and the spins started along c. All the others leave it out.", "The hull is built from a list of measured and predicted phases of these elements, in the same method. Most of those were relaxed by a learned potential and then loosely by DFT, which in a few left the potential's cell as it was.", "In our tests the cohesive energies of 22 transition metals missed by 0.4 eV per atom on average, and a compound carries its elements' errors in proportion.", "A label such as F1 counts that element's sites, in the structure's order.", "The formation energy is relative to fcc Cu, rhombohedral Sb and F₂ molecules.", "Our list of phases has no other structure of this formula, so none was compared.", "r²SCAN can choose the wrong magnetic order, or give one to a crystal that really has none."], "caution": "Some of these results are doubtful; see the notes after them.", "structure": {"cell": {"a": 7.037, "b": 11.233, "c": 7.137}, "sites": [["Cu", "4c", 0.25, 0.25, 0.25], ["Sb", "4a", 0, 0, 0], ["F", "4e", 0, 0.25, 0.3262], ["F", "8h", 0, 0.0389, 0.7464], ["F", "16j", 0.1912, 0.1182, 0.0459]], "relaxed_in": "r²SCAN", "before_relaxation": {"source": "a guess, made by putting other elements into another crystal's structure, and relaxing or resizing it with learned potentials", "space_group": "Imma", "cell": {"a": 7.057, "b": 11.196, "c": 6.842}, "sites": [["Cu", "4c", 0.25, 0.25, 0.25], ["Sb", "4a", 0, 0, 0], ["F", "4e", 0, 0.25, 0.3174], ["F", "8h", 0, 0.0275, 0.7308], ["F", "16j", 0.1922, 0.1204, 0.0338]]}}, "values": {"formation_energy_eV_per_atom": -2.26, "energy_above_hull_meV_per_atom": 0, "cohesive_energy_eV_per_atom": 3.66, "band_gap_eV": 1.51, "gap_is_direct": false, "least_direct_gap_eV": 1.54, "density_g_per_cm3": 3.75, "volume_Å3_per_atom": 15.67, "magnetic_order": "antiferromagnetic", "kind_of_order_is_decided_in_this_method": true, "net_moment_μB_per_formula_unit": 0.0, "formation_energy_with_spin_orbit_eV_per_atom": -2.255, "band_gap_with_spin_orbit_eV": 1.5, "dimensions_of_bonding": 3, "is_polar": false, "nearest_neighbours_Å": {"Cu–F": 1.84, "Sb–F": 1.86}, "neighbours": {"Cu": "6 F (2 at 1.84 and 4 at 2.12 Å, the nearest two 180° apart) [CuF₆ octahedron, uneven bonds]", "Sb": "6 F (2 at 1.86 and 4 at 1.92 Å) [SbF₆ octahedron]", "F1": "2 Cu at 1.84 Å (146° apart)", "F2": "1 Sb at 1.86 Å", "F3": "1 Sb at 1.92 Å and 1 Cu at 2.12 Å (Sb–F–Cu 138°)"}, "shortest_distances_of_other_pairs_Å": {"Cu–Cu": 3.52, "Cu–Sb": 3.76}, "lowest_mixture_of_other_formulas": [{"formula": "CuSb2F12", "space_group": "P-1", "share_of_atoms": 0.833, "formation_energy_eV_per_atom": -2.33, "structure_is_by_analogy": true}, {"formula": "CuF2", "space_group": "P2_1/c", "share_of_atoms": 0.167, "formation_energy_eV_per_atom": -1.833, "structure_is_from": "the Materials Project"}], "energy_above_that_mixture_meV_per_atom": -13}, "notes_on_the_results": {"notes": ["Through its 6 F, Cu shares corners with 2 Cu (Cu–F–Cu 146°) and 4 Sb. Through its 6 F, Sb shares corners with 4 Cu.", "The band gap is indirect, from Γ to the zone-boundary point k = (0.5, 0, 0.5). The least direct gap lies at the zone-boundary point k = (0.5, 0, 0.5). Here k is in the reciprocal axes of the conventional cell.", "Without a U, the gap in r²SCAN of a compound with moments on an open d shell can be several times too narrow."]}, "run_times": {"relaxation_and_ground_state": ["The learned potential PET-MAD, first guess at the structure, which DFT may not use (18 atoms): 12 s on 4 vCPUs (Intel Xeon).", "r²SCAN single point, 4 runs (18 atoms): from 14 s (72 k-points, light settings) to 21 s (72 k-points, spin-polarised, light settings) on 4 vCPUs (AMD EPYC), summing to 69 s.", "r²SCAN single point, 11 runs (spin-polarised): from 9 s (18 atoms, 72 k-points, light settings) to 38 s (72 atoms, 16 k-points, light settings) on 16 vCPUs (AMD EPYC), summing to 3.0 min.", "r²SCAN relaxation, 2 runs (18 atoms, spin-polarised): 11 s (32 k-points, 6 steps) and 30 s (72 k-points, 8 steps) on 16 vCPUs (AMD EPYC).", "r²SCAN single point with band energies, 4 runs (18 atoms, spin-polarised): from 8 s (3×3×3 k-mesh, bands at 13 k-points) to 37 s (128 k-points, bands at 97 k-points) on 16 vCPUs (AMD EPYC), summing to 82 s.", "r²SCAN+SOC single point with band energies (18 atoms, 3×3×3 k-mesh, bands at 13 k-points): 60 s on 16 vCPUs (AMD EPYC).", "Together these used 1.7 vCPU-hours."]}}